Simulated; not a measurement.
{"formula": "BaNb4O11", "space_group": "P6_322", "property": "Seebeck coefficient against doping and temperature", "of": {"carriers": "electrons"}, "method": {"name": "Boltzmann equation at a constant relaxation time, on HSE06's bands with spin–orbit coupling, as our own script fitted them to its levels and r²SCAN's", "program": "The DFT code and BoltzTraP2 26.3.1", "known_error": "In our only tests with gaps over 1 eV in r²SCAN, on three oxides and TiCoSb, whose gaps reach 2.2 eV, it fell short of all 14 measured coefficients, typically by a third. Our checks add no k-points between the lines that a note describes, so a value can occasionally be off by several times what they show, above all where many bands cross near an edge, as in a supercell."}, "notes": ["Each mass is that of one parabolic band with as many electrons and the same conductivity or Seebeck coefficient.", "The values without an axis are for grains of all orientations side by side.", "While one sign of carrier conducts, the coefficient depends on how the relaxation time changes with energy, and not on its length. The second set of values has scattering in proportion to the density of states, which in doped crystals missed measurements by more, nearly always falling short, and sometimes had the wrong sign.", "Doping only moves the Fermi level in the static crystal's bands, which is crude at 10²¹ per cm³. Phonon drag and polarons are left out, and whether the crystal can be so doped or so heated isn't calculated.", "The remaining notes are on the crystal's structure and ground state.", "In a wide-gap oxide of Ti, V, Nb, Ta, Mo or W, the gap in r²SCAN is typically 0 to 15% below the measured edge of absorption, by our tests."], "caution": "Some of these results are doubtful; see the notes after them.", "values": {"net_doping_per_cm3": [1e+18, 1e+19, 1e+20, 1e+21], "seebeck_coefficient_microvolt_per_K": {"300 K": [-643, -446, -257, -110], "600 K": [-748, -550, -353, -166], "900 K": [-794, -595, -398, -204]}, "seebeck_coefficient_with_scattering_by_density_of_states_microvolt_per_K": {"300 K": [-553, -355, -166, -33], "600 K": [-677, -479, -284, -119], "900 K": [-754, -556, -359, -182]}, "seebeck_coefficient_by_axis_microvolt_per_K": {"a": {"300 K": [-647, -449, -259, -104], "600 K": [-747, -548, -352, -164], "900 K": [-790, -591, -393, -199]}, "c": {"300 K": [-641, -444, -256, -113], "600 K": [-748, -550, -354, -167], "900 K": [-796, -597, -400, -206]}}, "conductivity_over_relaxation_time_1e18_per_ohm_m_s": {"300 K": [0.013, 0.13, 1.2, 8.8], "600 K": [0.0079, 0.079, 0.77, 6.5], "900 K": [0.0059, 0.059, 0.59, 5.3]}, "conductivity_over_relaxation_time_by_axis_1e18_per_ohm_m_s": {"a": {"300 K": [0.0066, 0.066, 0.62, 4.4], "600 K": [0.0039, 0.039, 0.38, 3.2], "900 K": [0.0029, 0.029, 0.29, 2.6]}, "c": {"300 K": [0.027, 0.27, 2.5, 18], "600 K": [0.016, 0.16, 1.6, 13], "900 K": [0.012, 0.12, 1.2, 11]}}, "fermi_level_above_the_conduction_band_bottom_eV": {"300 K": [-0.13, -0.07, -0.01, 0.08], "600 K": [-0.33, -0.21, -0.09, 0.04], "900 K": [-0.56, -0.38, -0.2, -0.01]}, "conductivity_mass_in_electron_masses": {"300 K": [2.1, 2.1, 2.3, 3.2], "600 K": [3.6, 3.6, 3.7, 4.3], "900 K": [4.7, 4.7, 4.8, 5.3]}, "seebeck_mass_in_electron_masses": {"300 K": [3.2, 3.2, 3.3, 4.0], "600 K": [3.6, 3.6, 3.6, 3.6], "900 K": [3.4, 3.4, 3.4, 3.3]}, "highest_power_factor_over_relaxation_time_1e10_W_per_m_K2_s": {"300 K": 11, "600 K": 18, "900 K": 22}, "doping_at_that_power_factor_per_cm3": {"300 K": 6e+20, "600 K": 8e+20, "900 K": 1e+21}, "seebeck_coefficient_at_that_power_factor_microvolt_per_K": {"300 K": -143, "600 K": -181, "900 K": -204}, "gap_of_these_bands_eV": 4.07}, "structure": {"cell": {"a": 6.335, "c": 12.458}, "sites": [["Ba", "2c", "1/3", "2/3", 0.25], ["Nb", "2d", "1/3", "2/3", 0.75], ["Nb", "6g", 0.6474, 0, 0], ["O", "4f", "1/3", "2/3", 0.0329], ["O", "6g", 0.2405, 0, 0], ["O", "12i", 0.0716, 0.437, 0.6519]], "relaxed_in": "r²SCAN", "starting_structure": "a calculated one from the Materials Project"}, "ground_state": {"method": "r²SCAN", "program": "dft", "energy_above_hull_meV_per_atom": 22, "magnetic_order": "none"}, "notes_on_the_results": {"notes": ["The bands are r²SCAN's, corrected by a fit to HSE06's own levels at 36 k-points. Near the edges the fit misses a point that is left out of it by about 2 meV, on average.", "The bands have a gap of 4.07 eV, against a gap of 3.12 eV in r²SCAN with spin–orbit coupling.", "The sums count the calculated bands' states within 1.2 eV of the band edges, with BoltzTraP2's limit on the Fermi function's argument (fd._FD_XMAX) set to 60. For the second set, our script finds the mean squared velocity at each energy in bins of 0.005 meV, on up to eight randomly shifted k-meshes.", "BoltzTraP2 interpolated the bands from 175 k-points that symmetry leaves distinct, and misses further points near the edges by about 2 meV. The crystal's lattice planes lie up to 12.5 Å apart, so each k-point near a band edge was put on a line of 12 across the zone, at right angles to those planes. As a check, the sums were repeated with lines of half as many, and with a Fourier series that is smoother from one line to the next, each time with other random shifts. That changes the given tables of Seebeck coefficients and conductivities by 4% or less, with a coefficient's size taken as at least 86 μV/K and at most 500.", "The highest power factor is sought among the dopings of 10¹⁷ to 10²¹ per cm³ that give the coefficient the carriers' own sign, and leave the Fermi level within 0.5 eV of the gap. At 900 K it is still rising at one of those limits."]}, "run_times": {"this_property": ["r²SCAN+SOC single point with band energies, 6 runs (32 atoms, 32 k-points): from 26 s (bands at 4 k-points) to 74 s (bands at 32 k-points) on 16 vCPUs (AMD EPYC), summing to 4.7 min.", "Gaussian-process model of a hybrid's correction to the bands, 3 runs: 1 to 2 s each on 4 vCPUs (AMD EPYC), summing to 4 s.", "HSE06+SOC single point with band energies, 5 runs (32 atoms, 18 k-points, bands at 6 k-points, light settings): 10 to 12 min each on 16 vCPUs (AMD EPYC), summing to 56 min.", "r²SCAN+SOC single point with band energies, 3 runs (32 atoms, 32 k-points, bands at 40 k-points): 80 s to 3.3 min each on 16 vCPUs (Intel Xeon), summing to 6.1 min.", "BoltzTraP2, band interpolation and Boltzmann transport, 3 runs (32 atoms, 64 bands): from 61 s (175 irreducible k-points) to 72 s (142 irreducible k-points) on 4 vCPUs, summing to 3.2 min.", "Together these used 18 vCPU-hours."]}}